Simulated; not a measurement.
{"formula": "Al2O3", "crystal": "Al2O3", "space_group": "R-3c", "property": "how much a point defect lowers the lattice thermal conductivity", "of": {"defect": "Sr on Al's site", "site": "12c (0, 0, 0.1482)", "charge": -1, "unpaired_electrons": 0, "guest's_distance_from_that_site_in_r²SCAN_Å": 0.5, "masses_amu": {"Sr": 87.6, "Al": 27.0}, "1e20_per_cm3_as_percent_of_the_atoms": 0.085}, "series": ["Defects on Al's site in Al2O3, at a charge of −1, as scatterers of heat", "Sr on Al's site in Al2O3, at each charge, as a scatterer of heat", "Sr on Al's site in different crystals, at a charge of −1, as a scatterer of heat"], "method": {"programs": "VASP 6.6.1 for the forces, phono3py 4.13 for three-phonon scattering and the Boltzmann equation, FourPhonon 1.3 for four-phonon scattering, and our own scripts for the sum over the three lowest branches, isotope scattering (by Tamura's formula), relaxations, force constants and T-matrix", "steps": ["The defect's spin and starting structure were taken from a separate search of ours in VASP, among several structures. By that search's energies in r²SCAN, set against HSE06's band edges, this is its stable charge for Fermi levels from 2.16 to 8.11 eV above the valence-band top, in a gap of 8.11 eV.", "It was relaxed in r²SCAN in supercells of 80 and 160 sites, and from r²SCAN's structure in HSE06 and in PBEsol in 80, each at that method's own lattice constants, in a uniform background charge. Its distances and stretching constants are given for the large supercell in r²SCAN, and for the small one in the other two.", "In each of those, force constants were calculated for the guest and its first neighbours, and for any far-moved or spin-bearing atoms and their neighbours, by moves of ±0.02 Å, with symmetry used for equivalent atoms. In r²SCAN's small supercell that was done for the nearest 20 atoms, out to about the second neighbours, and every method takes the outer ones' part from there. HSE06 and PBEsol take the change from the small supercell to the large one from r²SCAN. Further out, to about 8 Å, the change in the force constants comes from the defect's strain and the pure crystal's third-order constants.", "Each phonon's rate of scattering is the T-matrix's, which holds to all orders for one defect in an endless crystal (after Mingo and others, 2010). It's averaged over the defect's orientations, multiplied by the concentration, and added to the phonon's other rates. A rate that is given for a frequency is a weighted mean over the phonons within about 12% of it, each scaled to it as the fourth power (or within about 20% and as the square, for the pure crystal's). So near a sharp resonance it can be far from the rate at that very frequency. Mass and bonds interfere, so their separate parts don't add up to the whole. A resonance here is a frequency at which one scattering channel's phase shift rises through an odd multiple of π/2, where that channel scatters as strongly as it can. It may be sharp or very broad, and is counted only if the shift goes on by at least 0.1π before it falls back. The shifts are found with the crystal's spectrum smoothed over about 0.2% of its highest frequency, so a resonance that needs a sharper feature of that spectrum, such as a flat band's edge, isn't counted. In 200 tests on coarser grids of frequencies and wavevectors, 96% gave the same result within 3%. In the others the lowest resonance moved by up to 60%, or was found on only one grid.", "The pure crystal was relaxed in each method, at 0 K and with no thermal expansion. HSE06's was relaxed in r²SCAN with the hybrid's change in the forces and stress added, as found in a supercell of 80 atoms.", "Its harmonic force constants come from moving each atom by ±0.02 Å, in r²SCAN in a supercell of 160 atoms. HSE06's and PBEsol's are those, plus the method's own difference from r²SCAN in 80 atoms. Each supercell has one k-point, away from Γ, and a cutoff of 420 eV. The dipoles' long-range part has VASP's Born charges in PBEsol, and the electronic permittivity in r²SCAN from our DFT code. It's multiplied by 1.01 in HSE06 and 0.92 in PBEsol, as fitted to their distant force constants.", "Its third- and fourth-order constants were fitted to the forces in small, randomly shaken supercells, in r²SCAN and in PBEsol. HSE06 has no fit of its own. It takes r²SCAN's, with the third order multiplied by 0.99, the ratio of the two methods' cubic forces in one shaken supercell.", "The conductivity is the lattice's alone, with three-phonon, four-phonon and natural isotope scattering, and is a mean over directions unless one is named. Relaxation times were summed over a mesh of 2,535 wavevectors, except in the three lowest branches, which our own script summed over 6,000 distinct ones that crowd towards Γ. There the three- and four-phonon rates are interpolated, with the three-phonon ones near Γ calculated on meshes two and four times as fine. For longer waves than were calculated, both are taken to fall as the square of the frequency. What the full solution of the Boltzmann equation adds to the relaxation times' result was taken from a mesh of 441 wavevectors, and the tunnelling between branches was added."], "known_error": "This method missed our pass mark against measurements at 300 K. For 11 impurities that give few free carriers, r²SCAN's added thermal resistivity is typically off by a factor of 1.6, either way, where the mark was 1.5. The worst three are off by 2.5 to 3, and the conductivity itself typically by 22%. Of 21 pairs of their samples that differ clearly, 15 are in the right order. A twelfth impurity gave no result. No oxide is in that check. It's much worse for dopants that give free carriers. For five in Si, 3C-SiC and GaN, the measured added resistivity is typically four times r²SCAN's, and can be far more, probably because the carriers' own scattering is left out. So these values aren't those of a crystal with that many free carriers. The change in the force constants is cut off beyond the nearest atoms, in every method alike. Against r²SCAN's own forces for a frozen sound wave, on ten dopants, that put the bonds' part of the scattering off by about 10% in the middle of the acoustic band, and by a typical factor of 1.5 (2.7 at worst) at the lowest frequencies tested, either way. Against published calculations of 12 defects, r²SCAN's added resistivity is within 40% for nine. For three shallow dopants it's about two to four times smaller than theirs, which we haven't explained."}, "results": {"r²SCAN": {"mean_conductivity_at_300_K_without_free_carriers_W_per_m_K": {"pure": 38.8, "1e17 per cm³": 38.8, "1e18 per cm³": 38.6, "1e19 per cm³": 36.6, "1e20 per cm³": 27.4, "1e21 per cm³": 13.5}, "defects_per_cm3_that_lower_it_by": {"a tenth": 2e+19, "half": 3.5e+20}, "with_1e20_defects_per_cm3": {"fall_at_300_K_percent": 29, "added_thermal_resistivity_at_300_K_m_K_per_kW": 11, "conductivity_at_300_K_with_part_of_the_scattering_W_per_m_K": {"the change of mass alone": 32.0, "the change of the bonds alone": 31.1}, "other_conductivities_W_per_m_K": {"across c, at 300 K": {"pure": 38.9, "with_defects": 27.7}, "along c, at 300 K": {"pure": 38.7, "with_defects": 26.9}, "at 200 K": {"pure": 76.0, "with_defects": 44.3}, "at 400 K": {"pure": 26.5, "with_defects": 20.6}, "at 600 K": {"pure": 16.7, "with_defects": 14.3}, "with boundaries that limit free paths to 20 nm, at 300 K": {"pure": 13.3, "with_defects": 10.5}, "with boundaries that limit free paths to 100 nm, at 300 K": {"pure": 22.5, "with_defects": 15.8}, "with boundaries that limit free paths to 1000 nm, at 300 K": {"pure": 32.2, "with_defects": 21.8}}, "below_which_half_of_the_heat_is_carried_by_relaxation_times_at_300_K": {"frequency_THz": {"pure": 5.1}, "free_path_nm": {"pure": 53}}, "mean_scattering_rates_of_phonons_at_300_K_per_ns": {"2 THz": {"by_the_defects": 1.4, "by_their_mass_alone": 0.44, "by_their_bonds_alone": 0.65, "in_the_pure_crystal": 33}, "3 THz": {"by_the_defects": 17, "by_their_mass_alone": 3.2, "by_their_bonds_alone": 3.4, "in_the_pure_crystal": 75}, "4 THz": {"by_the_defects": 190, "by_their_mass_alone": 19, "by_their_bonds_alone": 13, "in_the_pure_crystal": 130}, "6 THz": {"by_the_defects": 150, "by_their_mass_alone": 210, "by_their_bonds_alone": 140, "in_the_pure_crystal": 260}, "8 THz": {"by_the_defects": 150, "by_their_mass_alone": 86, "by_their_bonds_alone": 160, "in_the_pure_crystal": 360}, "12 THz": {"by_the_defects": 220, "by_their_mass_alone": 41, "by_their_bonds_alone": 220, "in_the_pure_crystal": 350}}}, "lowest_resonance": {"frequency_THz": 3.8}, "the_guest's_neighbours": [{"to": "3 O", "distance_Å": 2.14, "stretching_constant_eV_per_Å2": 14.0}, {"to": "3 O", "distance_Å": 2.46, "stretching_constant_eV_per_Å2": 2.8}], "Al's_neighbours_in_the_pure_crystal": [{"to": "3 O", "distance_Å": 1.85, "stretching_constant_eV_per_Å2": 6.7}, {"to": "3 O", "distance_Å": 1.97, "stretching_constant_eV_per_Å2": 1.5}], "principal_stiffnesses_against_moving_that_atom_alone_eV_per_Å2": {"Sr": [11.6, 30.1, 30.1], "Al in the pure crystal": [20.3, 23.0, 23.0]}}, "HSE06": {"mean_conductivity_at_300_K_without_free_carriers_W_per_m_K": {"pure": 36.7, "1e17 per cm³": 36.7, "1e18 per cm³": 36.4, "1e19 per cm³": 34.7, "1e20 per cm³": 26.2, "1e21 per cm³": 13.0}, "defects_per_cm3_that_lower_it_by": {"a tenth": 2.1e+19, "half": 3.7e+20}, "with_1e20_defects_per_cm3": {"fall_at_300_K_percent": 29, "added_thermal_resistivity_at_300_K_m_K_per_kW": 11, "conductivity_at_300_K_with_part_of_the_scattering_W_per_m_K": {"the change of mass alone": 30.4, "the change of the bonds alone": 29.5}, "other_conductivities_W_per_m_K": {"across c, at 300 K": {"pure": 36.7, "with_defects": 26.5}, "along c, at 300 K": {"pure": 36.6, "with_defects": 25.7}, "at 200 K": {"pure": 71.3, "with_defects": 42.1}, "at 400 K": {"pure": 25.2, "with_defects": 19.7}, "at 600 K": {"pure": 15.9, "with_defects": 13.6}, "with boundaries that limit free paths to 20 nm, at 300 K": {"pure": 12.9, "with_defects": 10.2}, "with boundaries that limit free paths to 100 nm, at 300 K": {"pure": 21.5, "with_defects": 15.3}, "with boundaries that limit free paths to 1000 nm, at 300 K": {"pure": 30.5, "with_defects": 20.9}}, "below_which_half_of_the_heat_is_carried_by_relaxation_times_at_300_K": {"frequency_THz": {"pure": 5.1}, "free_path_nm": {"pure": 51}}, "mean_scattering_rates_of_phonons_at_300_K_per_ns": {"2 THz": {"by_the_defects": 1.5, "by_their_mass_alone": 0.46, "by_their_bonds_alone": 0.71, "in_the_pure_crystal": 35}, "3 THz": {"by_the_defects": 20, "by_their_mass_alone": 3.4, "by_their_bonds_alone": 3.8, "in_the_pure_crystal": 80}, "4 THz": {"by_the_defects": 170, "by_their_mass_alone": 20, "by_their_bonds_alone": 14, "in_the_pure_crystal": 140}, "6 THz": {"by_the_defects": 150, "by_their_mass_alone": 200, "by_their_bonds_alone": 150, "in_the_pure_crystal": 280}, "8 THz": {"by_the_defects": 150, "by_their_mass_alone": 82, "by_their_bonds_alone": 160, "in_the_pure_crystal": 380}, "12 THz": {"by_the_defects": 220, "by_their_mass_alone": 40, "by_their_bonds_alone": 220, "in_the_pure_crystal": 380}}}, "lowest_resonance": {"frequency_THz": 3.7}, "the_guest's_neighbours": [{"to": "3 O", "distance_Å": 2.13, "stretching_constant_eV_per_Å2": 14.6}, {"to": "3 O", "distance_Å": 2.44, "stretching_constant_eV_per_Å2": 2.9}], "Al's_neighbours_in_the_pure_crystal": [{"to": "3 O", "distance_Å": 1.85, "stretching_constant_eV_per_Å2": 6.4}, {"to": "3 O", "distance_Å": 1.97, "stretching_constant_eV_per_Å2": 1.4}], "principal_stiffnesses_against_moving_that_atom_alone_eV_per_Å2": {"Sr": [11.4, 29.7, 29.7], "Al in the pure crystal": [19.9, 22.7, 22.7]}}, "PBEsol": {"mean_conductivity_at_300_K_without_free_carriers_W_per_m_K": {"pure": 35.9, "1e17 per cm³": 35.9, "1e18 per cm³": 35.7, "1e19 per cm³": 33.9, "1e20 per cm³": 25.7, "1e21 per cm³": 12.8}, "defects_per_cm3_that_lower_it_by": {"a tenth": 2.1e+19, "half": 3.7e+20}, "with_1e20_defects_per_cm3": {"fall_at_300_K_percent": 28, "added_thermal_resistivity_at_300_K_m_K_per_kW": 11, "conductivity_at_300_K_with_part_of_the_scattering_W_per_m_K": {"the change of mass alone": 29.8, "the change of the bonds alone": 29.0}, "other_conductivities_W_per_m_K": {"across c, at 300 K": {"pure": 36.1, "with_defects": 26.1}, "along c, at 300 K": {"pure": 35.5, "with_defects": 24.9}, "at 200 K": {"pure": 69.5, "with_defects": 41.2}, "at 400 K": {"pure": 24.7, "with_defects": 19.3}, "at 600 K": {"pure": 15.6, "with_defects": 13.3}, "with boundaries that limit free paths to 20 nm, at 300 K": {"pure": 12.7, "with_defects": 10.1}, "with boundaries that limit free paths to 100 nm, at 300 K": {"pure": 21.2, "with_defects": 15.1}, "with boundaries that limit free paths to 1000 nm, at 300 K": {"pure": 29.9, "with_defects": 20.6}}, "below_which_half_of_the_heat_is_carried_by_relaxation_times_at_300_K": {"frequency_THz": {"pure": 5.0}, "free_path_nm": {"pure": 49}}, "mean_scattering_rates_of_phonons_at_300_K_per_ns": {"2 THz": {"by_the_defects": 1.6, "by_their_mass_alone": 0.51, "by_their_bonds_alone": 0.69, "in_the_pure_crystal": 36}, "3 THz": {"by_the_defects": 27, "by_their_mass_alone": 3.8, "by_their_bonds_alone": 3.7, "in_the_pure_crystal": 81}, "4 THz": {"by_the_defects": 160, "by_their_mass_alone": 24, "by_their_bonds_alone": 15, "in_the_pure_crystal": 140}, "6 THz": {"by_the_defects": 130, "by_their_mass_alone": 170, "by_their_bonds_alone": 150, "in_the_pure_crystal": 280}, "8 THz": {"by_the_defects": 140, "by_their_mass_alone": 76, "by_their_bonds_alone": 150, "in_the_pure_crystal": 360}, "12 THz": {"by_the_defects": 210, "by_their_mass_alone": 37, "by_their_bonds_alone": 210, "in_the_pure_crystal": 380}}}, "lowest_resonance": {"frequency_THz": 3.6}, "the_guest's_neighbours": [{"to": "3 O", "distance_Å": 2.13, "stretching_constant_eV_per_Å2": 13.8}, {"to": "3 O", "distance_Å": 2.45, "stretching_constant_eV_per_Å2": 2.7}], "Al's_neighbours_in_the_pure_crystal": [{"to": "3 O", "distance_Å": 1.86, "stretching_constant_eV_per_Å2": 6.4}, {"to": "3 O", "distance_Å": 1.97, "stretching_constant_eV_per_Å2": 1.6}], "principal_stiffnesses_against_moving_that_atom_alone_eV_per_Å2": {"Sr": [10.7, 28.2, 28.2], "Al in the pure crystal": [19.0, 21.7, 21.7]}}}, "agreement": "At 300 K, 1e20 of these defects per cm³ lower the mean conductivity by 29% in r²SCAN, 29% in HSE06 and 28% in PBEsol. So the methods agree closely on the added resistivity, whose largest value is 1.04 times the smallest. Beside that of the Al that it replaces, the guest's mean stiffness is 9% higher in r²SCAN, 8% higher in HSE06 and 7% higher in PBEsol. In every method the changes of mass and of the bonds scatter about equally. The lowest resonance is at 3.8 THz in r²SCAN, 3.7 THz in HSE06 and 3.6 THz in PBEsol.", "structure": {"host": {"cell_in_Å": {"r²SCAN": {"a": 4.754, "c": 12.98}, "HSE06": {"a": 4.751, "c": 12.973}, "PBEsol": {"a": 4.773, "c": 13.008}}, "sites_in_r²SCAN": [["Al", "12c", 0.0, 0.0, 0.1482], ["O", "18e", 0.3063, 0.0, 0.25]], "starting_structure": "a measured one from the Crystallography Open Database"}, "the_guest's_place_in_r²SCAN_as_fractions_of_the_cell": [0.0, 0.0, 0.11], "nearby_atoms_in_r²SCAN_in_Å_from_the_guest_with_x_along_a_and_y_in_the_plane_of_a_and_b": [["Sr", 0.0, 0.0, 0.0], ["O", 1.16, 1.77, -0.37], ["O", -2.11, 0.12, -0.37], ["O", 0.95, -1.88, -0.37], ["O", 1.55, 0.05, 1.91], ["O", -0.82, 1.31, 1.91], ["O", -0.73, -1.36, 1.91], ["O", -0.9, -1.35, -2.43], ["O", -0.72, 1.46, -2.43], ["O", 1.62, -0.1, -2.43], ["Al", -2.41, 1.37, 1.01], ["Al", 0.02, -2.77, 1.01], ["Al", 2.39, 1.41, 1.01], ["Al", 0.0, 0.0, 3.04], ["Al", -2.46, -1.41, -1.2], ["Al", 0.01, 2.84, -1.2], ["Al", 2.46, -1.42, -1.2], ["O", -1.65, 2.62, -0.34], ["O", 3.1, 0.11, -0.34], ["O", -1.45, -2.74, -0.34]]}, "notes": {"on all the methods": ["These values are for this defect alone, spread at random, with no clusters or precipitates. The higher concentrations may be far more than the crystal can dissolve.", "A charged defect comes with free carriers or with other defects that balance its charge, and their own scattering is left out, as is any heat that carriers conduct. For a shallow dopant, the free carriers can scatter more than the dopant does.", "The charge's pull on the ions is included only within the supercell. In 16 tests in r²SCAN, carrying it on to 11 Å by Coulomb's law typically raised the added resistivity by about 10% (from −4 to +21%), so it's probably a little low here, unless other charges screen that pull. The rates at the lowest frequencies typically rose by half, and at most nearly threefold, while some others fell. In 56 more tests it moved the lowest resonance by over 10% in about a tenth, and at most by a factor of two.", "In r²SCAN the guest has moved 0.5 Å off the site of the Al that it replaces, so it isn't a plain substitution.", "Spin–orbit coupling is left out.", "In r²SCAN, the added resistivity at 1e20 per cm³ changes by 0.33% without the finest mesh of wavevectors, by relaxation times, and by 2.8% if the second neighbours' own force constants come from the strain alone.", "One of the pure crystal's shear moduli can be found from its long waves in two ways, which elasticity requires to agree. As speeds of sound, they differ by 7% in r²SCAN, probably from errors in the supercell's most distant force constants. ", "The pure crystal's own force constants and scattering rates were calculated once beforehand, in 304 core-hours, which the runs below leave out.", "VASP prints its BRMIX warning once in a charged cell's first, rough run, since that starts from neutral atoms' density. That one is harmless."]}, "run_times": ["r²SCAN relaxation in VASP, 2 runs (80 to 160 atoms): 515 to 905 s each on 16 vCPUs (AMD EPYC, Intel Xeon).", "r²SCAN force constants in VASP, 4 runs (80 to 160 atoms): 1,805 to 2,274 s each on 16 vCPUs (AMD EPYC, Intel Xeon).", "the change in the force constants, and the supercell's stability, 4 runs: 1 to 3 s each on 4 vCPUs (AMD EPYC, Intel Xeon).", "the T-matrix, and the Boltzmann equation in phono3py, 3 runs: 350 to 354 s each on 16 vCPUs (Intel Xeon).", "the scattering's phase shifts, for any resonances, 3 runs: 76 to 89 s each on 16 vCPUs (AMD EPYC, Intel Xeon).", "HSE06 relaxation in VASP (80 atoms): 743 s on 16 vCPUs (Intel Xeon).", "HSE06 force constants in VASP, 2 runs (80 atoms): 3,454 to 3,504 s each on 16 vCPUs (AMD EPYC).", "PBEsol relaxation in VASP (80 atoms): 140 s on 16 vCPUs (AMD EPYC).", "PBEsol force constants in VASP (80 atoms): 996 s on 16 vCPUs (Intel Xeon)."]}